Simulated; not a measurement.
{"formula": "AgC6F5", "space_group": "Cmcm", "property": "shifts of the vibrations at Γ with pressure", "method": {"name": "harmonic modes at Γ, from force constants by displacements in r²SCAN+rVV10, in cells with 2% less and more volume, with the shape and atoms relaxed", "program": "The DFT code, with our own scripts for the modes and their slopes", "known_error": "In our tests on 14 insulators without moments, half of 62 measured slopes, all under 10 cm⁻¹ per GPa, were met within 0.4, and nine in ten within 1.1."}, "notes": ["A Grüneisen parameter is −d ln ν/d ln V, and a slope is that times the frequency over the bulk modulus, both at zero pressure and 0 K.", "Under 50 cm⁻¹ neither a Grüneisen parameter nor a slope counts as a value, since a small error in the forces can change them much.", "In our tests, two codes' Grüneisen parameters differed by up to 0.15 for lines above 170 cm⁻¹, and mostly by up to 0.4 for those from 90 to 150, and none under 90 was compared. For a line near 90 cm⁻¹ that pressure softens fast, they were −5.9 and −4.4.", "Polar modes are taken at their transverse frequencies.", "The remaining notes are on the crystal's structure and ground state.", "r²SCAN+rVV10 puts Cu's and Ag's filled d levels too high, so such a compound's gap is typically 1 to 2 eV too narrow, and can close."], "caution": "Some of these results are doubtful; see the notes after them.", "structure": {"cell": {"a": 9.677, "b": 11.279, "c": 5.517}, "sites": [["Ag", "4a", 0, 0, 0], ["C", "4c", 0, 0.1503, 0.25], ["C", "4c", 0, 0.4008, 0.25], ["C", "8g", 0.1216, 0.2168, 0.25], ["C", "8g", 0.1239, 0.3393, 0.25], ["F", "4c", 0, 0.5186, 0.25], ["F", "8g", 0.2429, 0.3996, 0.25], ["F", "8g", 0.245, 0.1619, 0.25]], "relaxed_in": "r²SCAN+rVV10", "starting_structure": "a measured one from the Crystallography Open Database"}, "values": {"highest_mode_slope_cm-1_per_GPa": 7.9, "highest_mode_gruneisen_parameter": 0.1, "least_gruneisen_parameter_of_modes_from_50_cm-1": -0.8, "modes": [{"frequency_cm-1": 35, "symmetry": "B1g", "allowed_in": "Raman", "gruneisen_parameter": null, "slope_cm-1_per_GPa": null, "kinetic_energy_and_motion": "F 72%, C 28%; shifts C₆F₅ groups"}, {"frequency_cm-1": 37, "symmetry": "Au", "allowed_in": "neither Raman nor infrared", "gruneisen_parameter": null, "slope_cm-1_per_GPa": null, "kinetic_energy_and_motion": "F 81%; turns C₆F₅ groups"}, {"frequency_cm-1": 50, "symmetry": "B1u", "allowed_in": "infrared", "gruneisen_parameter": null, "slope_cm-1_per_GPa": null, "kinetic_energy_and_motion": "Ag 68%, F 22%"}, {"frequency_cm-1": 52, "symmetry": "B3u", "allowed_in": "infrared", "gruneisen_parameter": 4.1, "slope_cm-1_per_GPa": 10.4, "kinetic_energy_and_motion": "F 62%, Ag 25%; turns C₆F₅ groups"}, {"frequency_cm-1": 71, "symmetry": "Au", "allowed_in": "neither Raman nor infrared", "gruneisen_parameter": -0.8, "slope_cm-1_per_GPa": -2.9, "kinetic_energy_and_motion": "Ag 95%"}, {"frequency_cm-1": 90, "symmetry": "B1u", "allowed_in": "infrared", "gruneisen_parameter": 0.6, "slope_cm-1_per_GPa": 2.8, "kinetic_energy_and_motion": "F 50%, Ag 36%; turns C₆F₅ groups"}, {"frequency_cm-1": 99, "symmetry": "B1g", "allowed_in": "Raman", "gruneisen_parameter": 1.6, "slope_cm-1_per_GPa": 7.8, "kinetic_energy_and_motion": "F 69%, C 31%; turns C₆F₅ groups"}, {"frequency_cm-1": 109, "symmetry": "B3g", "allowed_in": "Raman", "gruneisen_parameter": 1.4, "slope_cm-1_per_GPa": 7.8, "kinetic_energy_and_motion": "F 81%, C 19%; turns C₆F₅ groups"}, {"frequency_cm-1": 114, "symmetry": "Ag", "allowed_in": "Raman", "gruneisen_parameter": 0.6, "slope_cm-1_per_GPa": 3.3, "kinetic_energy_and_motion": "F 64%, C 36%; shifts C₆F₅ groups"}, {"frequency_cm-1": 127, "symmetry": "B2g", "allowed_in": "Raman", "gruneisen_parameter": 0.4, "slope_cm-1_per_GPa": 2.5, "kinetic_energy_and_motion": "F 90%; bends C₆F₅ groups"}, {"frequency_cm-1": 128, "symmetry": "B3u", "allowed_in": "infrared", "gruneisen_parameter": 0.5, "slope_cm-1_per_GPa": 3.3, "kinetic_energy_and_motion": "F 45%, Ag 36%, C 19%"}, {"frequency_cm-1": 129, "symmetry": "B2u", "allowed_in": "infrared", "gruneisen_parameter": 1.5, "slope_cm-1_per_GPa": 9.7, "kinetic_energy_and_motion": "Ag 75%, F 16%"}, {"frequency_cm-1": 141, "symmetry": "B2g", "allowed_in": "Raman", "gruneisen_parameter": 1.3, "slope_cm-1_per_GPa": 8.8, "kinetic_energy_and_motion": "F 91%; turns C₆F₅ groups"}, {"frequency_cm-1": 147, "symmetry": "B1u", "allowed_in": "infrared", "gruneisen_parameter": 0.3, "slope_cm-1_per_GPa": 2.5, "kinetic_energy_and_motion": "F 61%, Ag 36%"}, {"frequency_cm-1": 154, "symmetry": "B3g", "allowed_in": "Raman", "gruneisen_parameter": 1.6, "slope_cm-1_per_GPa": 12.3, "kinetic_energy_and_motion": "F 69%, C 31%; shifts C₆F₅ groups"}, {"frequency_cm-1": 190, "symmetry": "Au", "allowed_in": "neither Raman nor infrared", "gruneisen_parameter": 0.61, "slope_cm-1_per_GPa": 5.7, "kinetic_energy_and_motion": "F 95%; bends C₆F₅ groups"}, {"frequency_cm-1": 213, "symmetry": "B1u", "allowed_in": "infrared", "gruneisen_parameter": 0.48, "slope_cm-1_per_GPa": 5.0, "kinetic_energy_and_motion": "F 87%; bends C₆F₅ groups"}, {"frequency_cm-1": 214, "symmetry": "B2u", "allowed_in": "infrared", "gruneisen_parameter": 0.81, "slope_cm-1_per_GPa": 8.6, "kinetic_energy_and_motion": "Ag 81%, F 15%"}, {"frequency_cm-1": 215, "symmetry": "B3g", "allowed_in": "Raman", "gruneisen_parameter": 0.59, "slope_cm-1_per_GPa": 6.3, "kinetic_energy_and_motion": "F 96%; bends C₆F₅ groups"}, {"frequency_cm-1": 257, "symmetry": "B3g", "allowed_in": "Raman", "gruneisen_parameter": 0.11, "slope_cm-1_per_GPa": 1.4, "kinetic_energy_and_motion": "C 65%, F 35%; bends C₆F₅ groups"}, {"frequency_cm-1": 266, "symmetry": "B1u", "allowed_in": "infrared", "gruneisen_parameter": 0.76, "slope_cm-1_per_GPa": 10.0, "kinetic_energy_and_motion": "C 65%, F 27%; bends C₆F₅ groups"}, {"frequency_cm-1": 271, "symmetry": "B1g", "allowed_in": "Raman", "gruneisen_parameter": 0.02, "slope_cm-1_per_GPa": 0.2, "kinetic_energy_and_motion": "F 98%; bends C₆F₅ groups"}, {"frequency_cm-1": 272, "symmetry": "B3u", "allowed_in": "infrared", "gruneisen_parameter": -0.02, "slope_cm-1_per_GPa": -0.2, "kinetic_energy_and_motion": "F 98%; bends C₆F₅ groups"}, {"frequency_cm-1": 277, "symmetry": "Ag", "allowed_in": "Raman", "gruneisen_parameter": 0.09, "slope_cm-1_per_GPa": 1.3, "kinetic_energy_and_motion": "F 96%; bends C₆F₅ groups"}, {"frequency_cm-1": 277, "symmetry": "B2u", "allowed_in": "infrared", "gruneisen_parameter": 0.11, "slope_cm-1_per_GPa": 1.5, "kinetic_energy_and_motion": "F 95%; bends C₆F₅ groups"}, {"frequency_cm-1": 310, "symmetry": "B1g", "allowed_in": "Raman", "gruneisen_parameter": 0.07, "slope_cm-1_per_GPa": 1.1, "kinetic_energy_and_motion": "F 91%; bends C₆F₅ groups"}, {"frequency_cm-1": 314, "symmetry": "B3u", "allowed_in": "infrared", "gruneisen_parameter": 0.13, "slope_cm-1_per_GPa": 2.0, "kinetic_energy_and_motion": "F 91%; bends C₆F₅ groups"}, {"frequency_cm-1": 347, "symmetry": "B2u", "allowed_in": "infrared", "gruneisen_parameter": 0.09, "slope_cm-1_per_GPa": 1.6, "kinetic_energy_and_motion": "F 82%, C 16%; bends C₆F₅ groups"}, {"frequency_cm-1": 347, "symmetry": "Ag", "allowed_in": "Raman", "gruneisen_parameter": 0.09, "slope_cm-1_per_GPa": 1.5, "kinetic_energy_and_motion": "F 83%, C 17%; bends C₆F₅ groups"}, {"frequency_cm-1": 390, "symmetry": "B3g", "allowed_in": "Raman", "gruneisen_parameter": 0.04, "slope_cm-1_per_GPa": 0.7, "kinetic_energy_and_motion": "C 86%; bends C₆F₅ groups"}, {"frequency_cm-1": 406, "symmetry": "B1u", "allowed_in": "infrared", "gruneisen_parameter": 0.1, "slope_cm-1_per_GPa": 2.1, "kinetic_energy_and_motion": "C 82%; bends C₆F₅ groups"}, {"frequency_cm-1": 411, "symmetry": "Au", "allowed_in": "neither Raman nor infrared", "gruneisen_parameter": 0.18, "slope_cm-1_per_GPa": 3.7, "kinetic_energy_and_motion": "C 85%; bends C₆F₅ groups"}, {"frequency_cm-1": 411, "symmetry": "B2g", "allowed_in": "Raman", "gruneisen_parameter": 0.11, "slope_cm-1_per_GPa": 2.1, "kinetic_energy_and_motion": "C 85%; bends C₆F₅ groups"}, {"frequency_cm-1": 449, "symmetry": "B1g", "allowed_in": "Raman", "gruneisen_parameter": 0.13, "slope_cm-1_per_GPa": 2.8, "kinetic_energy_and_motion": "F 68%, C 32%; bends C₆F₅ groups"}, {"frequency_cm-1": 450, "symmetry": "B3u", "allowed_in": "infrared", "gruneisen_parameter": 0.15, "slope_cm-1_per_GPa": 3.3, "kinetic_energy_and_motion": "F 69%, C 31%; bends C₆F₅ groups"}, {"frequency_cm-1": 486, "symmetry": "Ag", "allowed_in": "Raman", "gruneisen_parameter": 0.11, "slope_cm-1_per_GPa": 2.7, "kinetic_energy_and_motion": "F 67%, C 33%; bends C₆F₅ groups"}, {"frequency_cm-1": 487, "symmetry": "B2u", "allowed_in": "infrared", "gruneisen_parameter": 0.1, "slope_cm-1_per_GPa": 2.3, "kinetic_energy_and_motion": "F 67%, C 32%; bends C₆F₅ groups"}, {"frequency_cm-1": 585, "symmetry": "B2u", "allowed_in": "infrared", "gruneisen_parameter": 0.09, "slope_cm-1_per_GPa": 2.7, "kinetic_energy_and_motion": "F 83%, C 17%; bends C₆F₅ groups"}, {"frequency_cm-1": 586, "symmetry": "Ag", "allowed_in": "Raman", "gruneisen_parameter": 0.11, "slope_cm-1_per_GPa": 3.1, "kinetic_energy_and_motion": "F 84%, C 16%; bends C₆F₅ groups"}, {"frequency_cm-1": 603, "symmetry": "B3g", "allowed_in": "Raman", "gruneisen_parameter": 0.01, "slope_cm-1_per_GPa": 0.2, "kinetic_energy_and_motion": "C 97%; bends C₆F₅ groups"}, {"frequency_cm-1": 608, "symmetry": "B1u", "allowed_in": "infrared", "gruneisen_parameter": 0.02, "slope_cm-1_per_GPa": 0.7, "kinetic_energy_and_motion": "C 96%; bends C₆F₅ groups"}, {"frequency_cm-1": 667, "symmetry": "B2g", "allowed_in": "Raman", "gruneisen_parameter": -0.02, "slope_cm-1_per_GPa": -0.7, "kinetic_energy_and_motion": "C 96%; bends C₆F₅ groups"}, {"frequency_cm-1": 667, "symmetry": "Au", "allowed_in": "neither Raman nor infrared", "gruneisen_parameter": -0.02, "slope_cm-1_per_GPa": -0.7, "kinetic_energy_and_motion": "C 96%; bends C₆F₅ groups"}, {"frequency_cm-1": 725, "symmetry": "B3g", "allowed_in": "Raman", "gruneisen_parameter": 0.01, "slope_cm-1_per_GPa": 0.2, "kinetic_energy_and_motion": "C 98%; bends C₆F₅ groups"}, {"frequency_cm-1": 726, "symmetry": "B1u", "allowed_in": "infrared", "gruneisen_parameter": 0.0, "slope_cm-1_per_GPa": 0.1, "kinetic_energy_and_motion": "C 98%; bends C₆F₅ groups"}, {"frequency_cm-1": 739, "symmetry": "B1g", "allowed_in": "Raman", "gruneisen_parameter": 0.0, "slope_cm-1_per_GPa": -0.1, "kinetic_energy_and_motion": "C 83%, F 17%; bends C₆F₅ groups"}, {"frequency_cm-1": 744, "symmetry": "B3u", "allowed_in": "infrared", "gruneisen_parameter": 0.0, "slope_cm-1_per_GPa": -0.1, "kinetic_energy_and_motion": "C 84%, F 16%; bends C₆F₅ groups"}, {"frequency_cm-1": 757, "symmetry": "Ag", "allowed_in": "Raman", "gruneisen_parameter": 0.12, "slope_cm-1_per_GPa": 4.3, "kinetic_energy_and_motion": "C 65%, F 35%; stretches Ag–C"}, {"frequency_cm-1": 758, "symmetry": "B2u", "allowed_in": "infrared", "gruneisen_parameter": 0.11, "slope_cm-1_per_GPa": 4.0, "kinetic_energy_and_motion": "C 65%, F 35%; stretches Ag–C"}, {"frequency_cm-1": 956, "symmetry": "B3u", "allowed_in": "infrared", "gruneisen_parameter": 0.01, "slope_cm-1_per_GPa": 0.6, "kinetic_energy_and_motion": "C 55%, F 45%"}, {"frequency_cm-1": 972, "symmetry": "B1g", "allowed_in": "Raman", "gruneisen_parameter": 0.01, "slope_cm-1_per_GPa": 0.5, "kinetic_energy_and_motion": "C 56%, F 44%; stretches C–C"}, {"frequency_cm-1": 1060, "symmetry": "B2u", "allowed_in": "infrared", "gruneisen_parameter": 0.02, "slope_cm-1_per_GPa": 1.1, "kinetic_energy_and_motion": "C 66%, F 34%"}, {"frequency_cm-1": 1074, "symmetry": "Ag", "allowed_in": "Raman", "gruneisen_parameter": 0.03, "slope_cm-1_per_GPa": 1.8, "kinetic_energy_and_motion": "C 68%, F 32%"}, {"frequency_cm-1": 1105, "symmetry": "B1g", "allowed_in": "Raman", "gruneisen_parameter": 0.01, "slope_cm-1_per_GPa": 0.3, "kinetic_energy_and_motion": "C 66%, F 34%; stretches C–F"}, {"frequency_cm-1": 1136, "symmetry": "B3u", "allowed_in": "infrared", "gruneisen_parameter": 0.0, "slope_cm-1_per_GPa": 0.1, "kinetic_energy_and_motion": "C 67%, F 33%; stretches C–F"}, {"frequency_cm-1": 1253, "symmetry": "Ag", "allowed_in": "Raman", "gruneisen_parameter": 0.01, "slope_cm-1_per_GPa": 0.6, "kinetic_energy_and_motion": "C 83%, F 17%; stretches C–F"}, {"frequency_cm-1": 1255, "symmetry": "B2u", "allowed_in": "infrared", "gruneisen_parameter": 0.01, "slope_cm-1_per_GPa": 0.5, "kinetic_energy_and_motion": "C 84%, F 16%; stretches C–F"}, {"frequency_cm-1": 1336, "symmetry": "B2u", "allowed_in": "infrared", "gruneisen_parameter": 0.07, "slope_cm-1_per_GPa": 4.8, "kinetic_energy_and_motion": "C 89%; stretches C–F"}, {"frequency_cm-1": 1346, "symmetry": "Ag", "allowed_in": "Raman", "gruneisen_parameter": 0.05, "slope_cm-1_per_GPa": 3.2, "kinetic_energy_and_motion": "C 89%; stretches C–F"}, {"frequency_cm-1": 1361, "symmetry": "B1g", "allowed_in": "Raman", "gruneisen_parameter": 0.13, "slope_cm-1_per_GPa": 8.8, "kinetic_energy_and_motion": "C 100%; stretches C–C antisymmetrically"}, {"frequency_cm-1": 1365, "symmetry": "B3u", "allowed_in": "infrared", "gruneisen_parameter": 0.13, "slope_cm-1_per_GPa": 8.7, "kinetic_energy_and_motion": "C 100%; stretches C–C antisymmetrically"}, {"frequency_cm-1": 1440, "symmetry": "B3u", "allowed_in": "infrared", "gruneisen_parameter": 0.08, "slope_cm-1_per_GPa": 5.6, "kinetic_energy_and_motion": "C 95%"}, {"frequency_cm-1": 1451, "symmetry": "B1g", "allowed_in": "Raman", "gruneisen_parameter": 0.07, "slope_cm-1_per_GPa": 4.8, "kinetic_energy_and_motion": "C 94%"}, {"frequency_cm-1": 1513, "symmetry": "Ag", "allowed_in": "Raman", "gruneisen_parameter": 0.06, "slope_cm-1_per_GPa": 4.2, "kinetic_energy_and_motion": "C 90%; stretches C–F"}, {"frequency_cm-1": 1516, "symmetry": "B2u", "allowed_in": "infrared", "gruneisen_parameter": 0.08, "slope_cm-1_per_GPa": 5.9, "kinetic_energy_and_motion": "C 90%; stretches C–F"}, {"frequency_cm-1": 1626, "symmetry": "B1g", "allowed_in": "Raman", "gruneisen_parameter": 0.09, "slope_cm-1_per_GPa": 7.6, "kinetic_energy_and_motion": "C 99%; stretches C–C"}, {"frequency_cm-1": 1631, "symmetry": "B3u", "allowed_in": "infrared", "gruneisen_parameter": 0.09, "slope_cm-1_per_GPa": 7.0, "kinetic_energy_and_motion": "C 99%; stretches C–C"}, {"frequency_cm-1": 1639, "symmetry": "B2u", "allowed_in": "infrared", "gruneisen_parameter": 0.1, "slope_cm-1_per_GPa": 8.1, "kinetic_energy_and_motion": "C 99%; stretches C–C"}, {"frequency_cm-1": 1644, "symmetry": "Ag", "allowed_in": "Raman", "gruneisen_parameter": 0.1, "slope_cm-1_per_GPa": 7.9, "kinetic_energy_and_motion": "C 99%; stretches C–C"}], "bulk_modulus_GPa": 20, "percent_change_of_axes_for_1_percent_of_volume": {"a": 0.42, "b": 0.27, "c": 0.3}}, "ground_state": {"method": "r²SCAN+rVV10", "program": "dft", "energy_above_hull_meV_per_atom": 391, "magnetic_order": "none"}, "notes_on_the_results": {"notes": ["In its harmonic spectrum, by frozen waves, a mode at Γ or on the zone's boundary is too soft, beside the calculation's noise, to be sure of its frequency or that it's real."]}, "run_times": {"this_property": ["r²SCAN+rVV10 relaxation in a fixed cell, 6 runs (24 atoms, 128 k-points): from 11 s (1 step) to 24 s (6 steps) on 16 vCPUs (AMD EPYC), summing to 96 s.", "r²SCAN+rVV10 finite-difference Γ-point phonons with their ground state, 2 runs (24 atoms, 32 k-points): 65 to 79 s each on 16 vCPUs (AMD EPYC).", "r²SCAN+rVV10 finite-difference Γ-point phonons with their ground state (24 atoms, 32 k-points): 86 s on 16 vCPUs (AMD EPYC).", "Together these used 87 vCPU-minutes."]}}